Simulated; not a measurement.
{"formula": "Ni5Pt4Cu4", "space_group": "I4/m", "property": "magnetic ground state among collinear orders", "method": {"name": "r²SCAN", "program": "dft", "known_error": "On metals of V to Ni other than oxides and halides in our tests, it told rightly whether a magnet has a net moment or is an antiferromagnet in 82 of 96, made strong magnets' net moments 14% too large on average, and gave moments to 13 of 22 that have no magnetic order. Its competing phases and elements may have used any of our builds. Put on one zero, their energies agreed within 0.13 meV per atom in nine of ten, but about one magnetic run in fifty ended in another state."}, "notes": ["The moments are spins alone, and a site's is that within a sphere whose radius is about 0.4 of its atom's shortest bond.", "A label such as Ni1 counts that element's sites, in the structure's order.", "The values with spin–orbit coupling rest on a further run, with no atom moved and the spins started along c. All the others leave it out.", "Moments that are too large can reverse the polarisation's sign, as they do in iron.", "In our tests r²SCAN made most magnetic metals' net moments too large, a few by over half. A weak moment can be several times too large, and even a large one may not be real."], "caution": "Some of these results are doubtful; see the notes after them.", "structure": {"cell": {"a": 9.322, "c": 3.72}, "sites": [["Ni", "2a", 0, 0, 0], ["Ni", "8h", 0.3145, 0.4591, 0], ["Pt", "8h", 0.146, 0.2292, 0], ["Cu", "8h", 0.0778, 0.6097, 0]], "relaxed_in": "r²SCAN", "starting_structure": "a calculated one from the Alexandria database"}, "values": {"magnetic_order": "ferromagnetic", "kind_of_order_is_decided_in_this_method": false, "net_moment_μB_per_formula_unit": 4.81, "magnetisation_T": 0.35, "site_moments_μB": {"Ni1": 0.88, "Ni2": 0.86, "Pt": 0.22}, "spin_polarisation_at_fermi_level_percent": -70, "with_spin_orbit": {"sizes_of_spin_moments_μB": {"Ni": 0.85, "Pt": 0.22}, "net_spin_moment_μB_per_formula_unit": 4.79}, "without_it_on_the_same_k_points": {"sizes_of_spin_moments_μB": {"Ni": 0.88, "Pt": 0.23}, "net_spin_moment_μB_per_formula_unit": 5.02}, "list_of_orders": [{"order": "parallel spins", "energy_meV_per_magnetic_atom": 0}, {"order": "spins opposed in none of the Ni2–Ni2 pairs at 2.50 Å, none of the Ni1–Ni2 pairs at 2.57 Å and 1/6 of the Ni2–Ni2 pairs at 4.48 Å", "energy_meV_per_magnetic_atom": 3.1}, {"order": "spins opposed in none of the Ni2–Ni2 pairs at 2.50 Å, none of the Ni1–Ni2 pairs at 2.57 Å and 1/3 of the Ni2–Ni2 pairs at 4.48 Å", "energy_meV_per_magnetic_atom": 15.3}, {"order": "spins opposed in all of the Ni2–Ni2 pairs at 2.50 Å, half of the Ni1–Ni2 pairs at 2.57 Å and 1/6 of the Ni2–Ni2 pairs at 4.48 Å (0.6 μB on Ni)", "energy_meV_per_magnetic_atom": 65}]}, "ground_state": {"method": "r²SCAN", "program": "dft", "energy_above_hull_meV_per_atom": 35}, "notes_on_the_results": {"notes": ["By their coarse meshes of k-points, the list's energies can be several meV off.", "The polarisation is averaged over about 0.1 eV, and is negative since it favours the minority spin.", "The magnetic order is undecided, since the lowest states are too close to rank with confidence. One of them has opposed spins and no net moment, and the values are for another.", "This is the lowest state found from 12 collinear starts. The list's distances and energies, per Ni, are from rougher runs with fewer k-points, on the structure relaxed from parallel spins. With the two compared states relaxed and with the full k-points, the best other state lies 2.4 meV per Ni higher. The list leaves out further states, from +36 up."]}}